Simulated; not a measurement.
{"formula": "C9H7ClO2", "space_group": "P2_1/c", "property": "Bader charges", "method": {"name": "r²SCAN+rVV10, with Bader's analysis of the density", "program": "our DFT code", "known_error": "In our tests on over 100 crystals, our DFT code's and VASP's mean charges of an element differed by 0.01 e in the median, and by about 0.3 e at most, in perchlorates, where our DFT code's match a calculation with all the electrons."}, "notes": ["Sites are numbered by element in the order of the structure's list, and are given only where an element's atoms differ by 0.05 e or more.", "A Bader charge is not an oxidation state: in a salt it's usually smaller, and in an alloy it also counts how the atoms share the space.", "Our own script averages the atoms' charges, and gives any maximum of the density on a bond between two like atoms of a non-metal or metalloid to those atoms.", "The remaining notes are on the crystal's structure and ground state.", "In a crystal of molecules, the gap in r²SCAN+rVV10 was typically 35 to 45% narrower than by G₀W₀ in our tests."], "structure": {"cell": {"a": 5.566, "b": 11.186, "c": 11.699, "beta": 99.58}, "sites": [["C", "4e", 0.0303, 0.1778, 0.2225], ["C", "4e", 0.047, 0.185, 0.3576], ["C", "4e", 0.1489, 0.0501, 0.2346], ["C", "4e", 0.1655, 0.0575, 0.3693], ["C", "4e", 0.2896, 0.2323, 0.2343], ["C", "4e", 0.3055, 0.2413, 0.3705], ["C", "4e", 0.3901, 0.1498, 0.9354], ["C", "4e", 0.4091, 0.1067, 0.2456], ["C", "4e", 0.4258, 0.1142, 0.3801], ["H", "4e", 0.094, 0.7193, 0.0973], ["H", "4e", 0.0856, 0.526, 0.6803], ["H", "4e", 0.1231, 0.7061, 0.342], ["H", "4e", 0.1143, 0.514, 0.9236], ["H", "4e", 0.3262, 0.553, 0.5161], ["H", "4e", 0.4145, 0.5916, 0.0568], ["H", "4e", 0.4457, 0.5772, 0.2995], ["O", "4e", 0.2484, 0.0773, 0.9676], ["O", "4e", 0.3722, 0.6349, 0.5495], ["Cl", "4e", 0.3733, 0.1505, 0.6483]], "relaxed_in": "r²SCAN+rVV10", "starting_structure": "a measured one from the Crystallography Open Database"}, "values": {"mean_charges_e": {"C": 0.19, "H": 0.15, "O": -1.24, "Cl": -0.27}, "charges_of_unlike_sites_e": {"C1": -0.02, "C2": -0.02, "C3": -0.02, "C4": -0.01, "C5": 0.13, "C6": 0.0, "C7": 1.65, "C8": -0.01, "C9": -0.01, "H1": 0.09, "H2": 0.09, "H3": 0.07, "H4": 0.04, "H5": 0.66, "H6": 0.06, "H7": 0.06}, "mean_basin_volumes_Å3": {"C": 8.4, "H": 5.9, "O": 16.8, "Cl": 29.0}}, "ground_state": {"method": "r²SCAN+rVV10", "program": "our DFT code", "energy_above_hull_meV_per_atom": 480, "magnetic_order": "none"}, "notes_on_the_results": {"notes": ["The remaining notes are on the crystal's structure and ground state.", "Its volume ends 6% smaller than in the measured structure from which it began. The calculation leaves out thermal and zero-point expansion."]}, "run_times": {"this_property": ["Our DFT code, r²SCAN+rVV10 single point with Bader charges (76 atoms, 72 k-points): 33 s on 16 vCPUs (AMD EPYC)."]}}